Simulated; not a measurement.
{"formula": "KSeO2F", "space_group": "P2_1/m", "property": "Seebeck coefficient against doping and temperature", "of": {"carriers": "electrons"}, "method": {"name": "Boltzmann equation at a constant relaxation time, on HSE06's bands with spin–orbit coupling, as our own script fitted them to its levels and r²SCAN's", "program": "The DFT code and BoltzTraP2 26.3.1", "known_error": "In our only tests with gaps over 1 eV in r²SCAN, on three oxides and TiCoSb, whose gaps reach 2.2 eV, it fell short of all 14 measured coefficients, typically by a third."}, "notes": ["BoltzTraP2 interpolated the bands from 456 k-points that symmetry leaves distinct, and misses further points near the edges by about 1 meV.", "Each mass is that of one parabolic band with as many electrons and the same conductivity or Seebeck coefficient.", "While one sign of carrier conducts, the coefficient depends on how the relaxation time changes with energy, and not on its length. The second set of values has scattering in proportion to the density of states, which in doped crystals missed measurements by more, nearly always falling short, and sometimes had the wrong sign.", "Doping only moves the Fermi level in the static crystal's bands, which is crude at 10²¹ per cm³. Phonon drag and polarons are left out, and whether the crystal can be so doped or so heated isn't calculated.", "The remaining notes are on the crystal's structure and ground state.", "The gap in r²SCAN is typically 20 to 30% too narrow, by our tests."], "caution": "Some of these results are doubtful; see the notes after them.", "values": {"net_doping_per_cm3": [1e+18, 1e+19, 1e+20, 1e+21], "seebeck_coefficient_microvolt_per_K": {"300 K": [-647, -448, -253, -93], "600 K": [-732, -533, -336, -152], "900 K": [-773, -575, -377, -183]}, "seebeck_coefficient_with_scattering_by_density_of_states_microvolt_per_K": {"300 K": [-613, -415, -221, -51], "600 K": [-699, -501, -305, -137], "900 K": [-762, -564, -368, -189]}, "seebeck_coefficient_by_axis_microvolt_per_K": {"best conducting": {"300 K": [-648, -450, -255, -95], "600 K": [-734, -536, -339, -155], "900 K": [-776, -578, -380, -185]}, "second": {"300 K": [-618, -420, -222, -29], "600 K": [-665, -467, -268, -62], "900 K": [-690, -491, -292, -84]}, "third": {"300 K": [-649, -454, -282, -156], "600 K": [-762, -564, -366, -151], "900 K": [-766, -568, -368, -153]}}, "conductivity_over_relaxation_time_1e18_per_ohm_m_s": {"300 K": [0.025, 0.25, 2.5, 24], "600 K": [0.024, 0.24, 2.4, 23], "900 K": [0.023, 0.23, 2.3, 22]}, "conductivity_over_relaxation_time_by_axis_1e18_per_ohm_m_s": {"best conducting": {"300 K": [0.07, 0.7, 7.0, 68], "600 K": [0.068, 0.68, 6.8, 67], "900 K": [0.066, 0.66, 6.6, 65]}, "second": {"300 K": [0.0049, 0.049, 0.47, 2.9], "600 K": [0.0032, 0.032, 0.3, 2.0], "900 K": [0.0021, 0.021, 0.21, 1.4]}, "third": {"300 K": [0.00021, 0.002, 0.019, 0.32], "600 K": [0.00026, 0.0026, 0.026, 0.31], "900 K": [0.00026, 0.0026, 0.026, 0.27]}}, "fermi_level_above_the_conduction_band_bottom_eV": {"300 K": [-0.13, -0.07, -0.01, 0.1], "600 K": [-0.32, -0.2, -0.08, 0.08], "900 K": [-0.52, -0.34, -0.16, 0.05]}, "conductivity_mass_in_electron_masses": {"300 K": [1.1, 1.1, 1.1, 1.2], "600 K": [1.2, 1.2, 1.2, 1.2], "900 K": [1.2, 1.2, 1.2, 1.3]}, "seebeck_mass_in_electron_masses": {"300 K": [3.3, 3.3, 3.2, 3.3], "600 K": [3.2, 3.2, 3.2, 3.1], "900 K": [2.9, 2.9, 2.9, 2.8]}, "highest_power_factor_over_relaxation_time_1e10_W_per_m_K2_s": {"300 K": 20, "600 K": 53, "900 K": 75}, "doping_at_that_power_factor_per_cm3": {"300 K": 4e+20, "600 K": 1e+21, "900 K": 1e+21}, "seebeck_coefficient_at_that_power_factor_microvolt_per_K": {"300 K": -142, "600 K": -152, "900 K": -183}, "gap_of_these_bands_eV": 4.88}, "structure": {"cell": {"a": 4.532, "b": 5.991, "c": 7.171, "beta": 109.75}, "sites": [["K", "2e", 0.1537, 0.25, 0.3237], ["Se", "2e", 0.4394, 0.25, 0.8477], ["O", "4f", 0.3622, 0.03, 0.7028], ["F", "2e", 0.0664, 0.25, 0.9117]], "relaxed_in": "r²SCAN", "starting_structure": "a calculated one from the Materials Project"}, "ground_state": {"method": "r²SCAN", "program": "dft", "energy_above_hull_meV_per_atom": 0, "magnetic_order": "none"}, "notes_on_the_results": {"notes": ["The bands are r²SCAN's, corrected by a fit to HSE06's own levels at 51 k-points. Near the edges the fit misses a point that is left out of it by about 4 meV, on average.", "The bands have a gap of 4.88 eV, against a gap of 3.85 eV in r²SCAN with spin–orbit coupling.", "Within 0.3 eV of their bottom, the conduction bands have minima at the zone-boundary point k = (0.5, 0, −0.5) (one valley) and at the zone-boundary point k = (0.5, 0.5, 0) (one valley, 0.12 eV higher). Here k is in the reciprocal axes of the conventional cell. Valleys with a barrier of under 15 meV between them count as one.", "The values without an axis are for grains of all orientations side by side. In so low a symmetry the axes are the conductivity's principal ones, which are found anew at each doping and temperature. It can conduct under 5% as well along the second and along the third as it does at best, so the coefficient there is of little use.", "The highest power factor is sought among the dopings of 10¹⁷ to 10²¹ per cm³ that give the coefficient the carriers' own sign, and leave the Fermi level within 0.5 eV of the gap. At 600 and 900 K it is still rising at one of those limits."]}, "run_times": {"this_property": ["r²SCAN+SOC single point with band energies, 6 runs (10 atoms, 60 k-points): from 6 s (bands at 11 k-points) to 25 s (bands at 159 k-points) on 16 vCPUs (AMD EPYC), summing to 90 s.", "Gaussian-process model of a hybrid's correction to the bands, 3 runs: 2 s each on 4 vCPUs (Intel Xeon), summing to 6 s.", "HSE06+SOC single point with band energies, 2 runs (10 atoms, 24 k-points, light settings): 52 s (bands at 22 k-points) and 59 s (bands at 18 k-points) on 16 vCPUs (AMD EPYC).", "BoltzTraP2, band interpolation and Boltzmann transport (10 atoms, 8 bands, 456 irreducible k-points): 6 s on 4 vCPUs (Intel Xeon).", "BoltzTraP2, band interpolation and search for valleys (10 atoms, 8 bands, 456 irreducible k-points): 3 s on 4 vCPUs (Intel Xeon).", "Together these used 55 vCPU-minutes."]}}